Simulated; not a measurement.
{"formula": "FrCuPuS3", "space_group": "Cmcm", "property": "band gap", "method": {"name": "HSE06, without phonons or spin–orbit coupling", "program": "dft", "known_error": "We have no test on such magnets, and in our tests on four magnetic dioxides of actinides HSE06 missed the measured gap by 0.3 eV on average."}, "notes": ["The least direct gap is taken within one spin.", "HSE06's band edges were sought on its k-mesh, at points where the ground state's bands lie at or near their edges, and where its own levels pointed to a narrower gap. So a place that symmetry doesn't fix is usually taken from those bands, and is only rough.", "Spin–orbit coupling, which is left out, splits a partly filled f shell, and may change this gap markedly.", "Coordinates of k are in the reciprocal axes of the conventional cell.", "The remaining notes are on the crystal's structure and ground state.", "Nearly all the compounds of Fr from which the hull is built are copies of like elements' compounds, so a missing competing phase is likelier than usual.", "A partly filled 5f shell has several states in r²SCAN, and a calculation can end in one that is up to 0.1 eV per atom above the lowest, with another gap and another ranking of the magnetic orders.", "r²SCAN puts the filled 5f levels of plutonium too high and the empty ones too low, so the real gap may be much wider than r²SCAN's.", "r²SCAN+rVV10 can choose the wrong magnetic order, or give one to a crystal that really has none."], "caution": "The crystal's structure or ground state is in some doubt; see the notes after the results.", "structure": {"cell": {"a": 4.007, "b": 15.414, "c": 10.302}, "sites": [["Fr", "4c", 0, 0.26, 0.25], ["Cu", "4c", 0, 0.5351, 0.25], ["Pu", "4a", 0, 0, 0], ["S", "4c", 0, 0.9504, 0.25], ["S", "8f", 0, 0.3893, 0.5588]], "relaxed_in": "r²SCAN+rVV10", "starting_structure": "a guess, made by putting other elements into another crystal's structure, with its cell estimated from like compounds, by learned potentials and a fit to DFT's volumes"}, "values": {"band_gap_eV": 1.23, "gap_type": "indirect", "valence_top_at": "zone-boundary point k = (0, 1, 0)", "conduction_bottom_at": "near k = (0.33, 0, 0)", "least_direct_gap_eV": 1.55, "least_direct_gap_at": "near k = (0.22, 0, 0)", "band_gap_with_spin_orbit_eV": null}, "ground_state": {"method": "r²SCAN+rVV10", "program": "dft", "energy_above_hull_meV_per_atom": 0, "band_gap_eV": 0.27, "band_gap_with_spin_orbit_eV": 0.23, "magnetic_order": "ferromagnetic", "kind_of_order_is_decided_in_this_method": false}, "notes_on_the_results": {"notes": ["Both edges belong to the majority spin.", "HSE06 with spin–orbit coupling isn't set up here for magnets. The change that the coupling makes in r²SCAN+rVV10 would leave a gap of 1.19 eV, but what it does to this partly filled shell there needn't hold in HSE06.", "The remaining notes are on the crystal's structure and ground state.", "The ground state's moments on plutonium are the spins alone, without the orbital moments that spin–orbit coupling brings. The real moments on plutonium, and their order, may be quite different, or they may vanish.", "The magnetic order is undecided, since the lowest states are too close to rank with confidence."]}, "run_times": {"this_property": ["HSE06 single point with band energies, 2 runs (12 atoms, 24 k-points, bands at 5 k-points, spin-polarised): 6.6 to 14 min each on 32 vCPUs (Intel Xeon).", "PBEsol+U single point, 3 runs (12 atoms, 10 k-points, spin-polarised): 27 s to 1.9 min each on 4 vCPUs (Intel Xeon), summing to 3.3 min.", "PBEsol+U search for the lowest filling of the orbitals (12 atoms, 10 k-points, spin-polarised, light settings): 3.6 min on 4 vCPUs (Intel Xeon).", "Together these used 12 vCPU-hours."]}}